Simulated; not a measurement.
{"formula": "Ba2NiFe10Sn2O22", "space_group": "P-3m1", "property": "band gap and magnetic moments under pressure", "method": {"name": "r²SCAN+U (U = 2.4 eV on Ni and 2.5 eV on Fe), from cells of slightly less and more volume with the shape and atoms relaxed, at 0 K", "program": "dft", "known_error": "In our tests of r²SCAN on nine mostly stiff crystals without moments, the gap's dE/d ln V was on average 1.0 eV from the measured one and its dE/dP 7 meV per GPa, though a soft crystal's error per GPa can be many times that, and those tests say nothing of a magnet's slopes."}, "notes": ["The slopes leave out spin–orbit coupling, which can change them.", "The remaining notes are on the crystal's structure and ground state.", "In our tests on oxides, the gap in r²SCAN with a U missed measured ones by 0.5 eV on average, and was about as often too wide as too narrow.", "r²SCAN+U can choose the wrong magnetic order, or give one to a crystal that really has none."], "caution": "Some of these results are doubtful; see the notes after them.", "values": {"gap_slope_with_pressure_meV_per_GPa": null, "gap_slope_with_log_volume_eV": null, "least_direct_gap_slope_with_log_volume_eV": 3.41, "log_moment_slope_with_log_volume": 0.07, "hydrostatic_bulk_modulus_GPa": 144}, "structure": {"cell": {"a": 5.937, "c": 14.319}, "sites": [["Ba", "2d", "1/3", "2/3", 0.425], ["Ni", "1a", 0, 0, 0], ["Fe", "2c", 0, 0, 0.3751], ["Fe", "2d", "1/3", "2/3", 0.9534], ["Fe", "6i", 0.169, 0.831, 0.1704], ["Sn", "2d", "1/3", "2/3", 0.6802], ["O", "2c", 0, 0, 0.2408], ["O", "2d", "1/3", "2/3", 0.0879], ["O", "6i", 0.1584, 0.8416, 0.913], ["O", "6i", 0.1748, 0.8252, 0.5915], ["O", "6i", 0.4944, 0.5056, 0.2438]], "relaxed_in": "r²SCAN+U (U = 2.4 eV on Ni and 2.5 eV on Fe)", "starting_structure": "a calculated one from the Open Quantum Materials Database"}, "ground_state": {"method": "r²SCAN+U", "program": "dft", "energy_above_hull_meV_per_atom": 0, "band_gap_eV": 1.8, "band_gap_with_spin_orbit_eV": 1.79, "magnetic_order": "ferrimagnetic", "kind_of_order_is_decided_in_this_method": false}, "notes_on_the_results": {"notes": ["With 2% less and more volume (steps of 0.02 in ln V), and the shape and atoms relaxed, in the same magnetic order, the pressure changes by +3.05 and −2.70 GPa, which is a bulk modulus of 144 GPa. Each 1% of volume changes a by 0.24% and c by 0.52%.", "The r²SCAN+U gap changes by −65 meV when squeezed and by +25 meV when stretched. Those make no single slope. The squeezed side alone gives a dE/d ln V of 3.27 eV and the stretched side 1.23, and neither counts as a result.", "The least direct gap changes by −70 meV when squeezed and by +66 meV when stretched, so its dE/d ln V is 3.41 eV and its dE/dP is −23.7 meV per GPa.", "The integral of the spin density's size, which is 1.30 μB per atom, changes by −0.14% when squeezed and by +0.13% when stretched, so d ln m/d ln V is 0.07. The net moment doesn't change.", "The remaining notes are on the crystal's structure and ground state.", "The magnetic order is undecided, since the lowest states are too close to rank with confidence."]}, "run_times": {"this_property": ["r²SCAN+U relaxation in a fixed cell, 5 runs (37 atoms, 144 k-points, spin-polarised): from 67 s (4 steps) to 2.5 min (5 steps) on 16 vCPUs (Intel Xeon), summing to 9.9 min.", "r²SCAN+U single point with band energies, 3 runs (37 atoms, 144 k-points, bands at 21 k-points, spin-polarised): 49 to 85 s each on 16 vCPUs (Intel Xeon), summing to 3.4 min.", "Together these used 3.5 vCPU-hours."]}}